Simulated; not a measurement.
{"formula": "CePdHg", "space_group": "P-62m", "property": "plasma frequency and Fermi velocity", "method": {"name": "r²SCAN", "program": "The DFT code and BoltzTraP2 26.3.1", "known_error": "In our tests on 28 metals, its plasma frequencies missed the measured ones by 13% in the median and were mostly too high, most of all in the magnets Fe and FeSn, at 1.7 and 2.6 times the measured."}, "notes": ["BoltzTraP2 interpolated the bands from 5208 irreducible k-points. The sums over the Fermi surface are at 300 K, without spin–orbit coupling. The plasma frequency is Drude's, unscreened. All electrons are taken to have one mean free path λ, which isn't calculated. Correlations that make electrons heavier are left out.", "These are the figures of the magnetic order that is given, and can change much with that order.", "Where Ce's 4f states lie at the Fermi level, their correlation can make the real velocity and plasma frequency far lower.", "The remaining notes are on the crystal's structure and ground state.", "r²SCAN leaves the 4f electron of trivalent Ce at the Fermi level, which can make an insulator a metal. A partly filled 4f shell has several states in r²SCAN, and a calculation can end in one that is up to 0.1 eV per atom above the lowest.", "r²SCAN can give a metal moments that are too large, or that the real one lacks, and can choose the wrong order."], "caution": "The crystal's structure or ground state is in some doubt; see the notes after the results.", "values": {"plasma_frequency_eV": 2.84, "rms_fermi_velocity_1e5_m_per_s": 2.84, "resistivity_times_mean_free_path_1e-16_ohm_m2": 18.8, "lowest_plasma_frequency_eV": 2.56, "highest_plasma_frequency_eV": 3.32, "resistivity_times_mean_free_path_along_best_axis_1e-16_ohm_m2": 14.2, "resistivity_times_mean_free_path_along_worst_axis_1e-16_ohm_m2": 22.5}, "structure": {"cell": {"a": 7.768, "c": 3.973}, "sites": [["Ce", "3f", 0.3995, 0, 0], ["Pd", "1a", 0, 0, 0], ["Pd", "2d", "1/3", "2/3", 0.5], ["Hg", "3g", 0.7386, 0, 0.5]], "relaxed_in": "r²SCAN", "starting_structure": "a calculated one from the Materials Project"}, "ground_state": {"method": "r²SCAN", "program": "dft", "energy_above_hull_meV_per_atom": 0, "magnetic_order": "antiferromagnetic", "kind_of_order_is_decided_in_this_method": false}, "notes_on_the_results": {"notes": ["The plasma frequency is 2.56 eV in the ab plane and 3.32 along c, with a root mean square of 2.84. On their own k-mesh, these sums have 0.88 states per eV and atom at the Fermi level.", "The resistivity times λ is 22.5 × 10⁻¹⁶ Ω m² in the ab plane and 14.2 along c, with a harmonic mean of 18.8.", "The remaining notes are on the crystal's structure and ground state.", "The magnetic order is undecided, since the states that were compared may fill their orbitals differently."]}, "run_times": {"this_property": ["r²SCAN single point with band energies, 74 runs (18 atoms, 7×7×7 k-mesh, spin-polarised): from 2.2 min (bands at 60 k-points) to 24 min (bands at 401 k-points) on 16 vCPUs, summing to 12 h.", "r²SCAN single point with band energies, 28 runs (18 atoms, 7×7×7 k-mesh, spin-polarised): from 5.1 min (bands at 133 k-points) to 9.5 min (bands at 401 k-points) on 32 vCPUs (AMD EPYC), summing to 3.6 h.", "BoltzTraP2, band interpolation and Boltzmann transport, 6 runs (18 atoms, 24 bands): from 5 s (28 irreducible k-points) to 62 s (1,938 irreducible k-points) on 4 vCPUs, summing to 96 s.", "BoltzTraP2, band interpolation and Boltzmann transport (18 atoms, 24 bands, 5,208 irreducible k-points): 3.4 min on 32 vCPUs (Intel Xeon).", "Together these used 301 vCPU-hours."]}}